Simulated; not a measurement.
{"series": "Dopants on 4.17% of the Ge sites of rutile GeO₂ (1.5×10²¹ cm⁻³)", "what_changes": "the dopant", "about": "These values are gathered from the members' own records, and the series may have further members that aren't given here. A pair of members is compared in the methods that have both. The methods disagree on it if two put it in opposite orders, each by more than any stated margin, and it's otherwise too close to tell if one is within that margin. Signs are counted likewise. A percentage is null where the mean size is within the margin. Agreement between methods doesn't show that they're right.", "quantities": [{"quantity": "free electrons for each dopant, with holes negative", "methods_and_checks": ["Plane-wave PAW calculations in VASP 6.6.1 (our patched build) of ordered supercells with the undoped lattice, on r²SCAN's structures (with rVV10 in a layered host), with no spin–orbit coupling. Our own script unfolds their bands onto the host's."], "members": [{"member": "Si", "HSE06": 0.0, "r²SCAN": 0.0, "TASK": 0.0, "LAK": 0.0}, {"member": "Ti", "note": "In TASK and LAK other states lie between the host's edges, so the cell's own gap is narrower.", "HSE06": 0.0, "r²SCAN": 0.0, "TASK": 0.0, "LAK": 0.0}, {"member": "Zr", "HSE06": 0.0, "r²SCAN": 0.0, "TASK": 0.0, "LAK": 0.0}, {"member": "Nb", "note": "In HSE06, r²SCAN, TASK and LAK it has a moment. In HSE06, r²SCAN, TASK and LAK other states lie between the host's edges, so the cell's own gap is narrower.", "HSE06": 0.0, "r²SCAN": 0.0, "TASK": 0.0, "LAK": 0.0}, {"member": "Mo", "note": "In HSE06, r²SCAN, TASK and LAK it has a moment. In HSE06, r²SCAN, TASK and LAK other states lie between the host's edges, so the cell's own gap is narrower.", "HSE06": 0.0, "r²SCAN": 0.0, "TASK": 0.0, "LAK": 0.0}, {"member": "Sn", "HSE06": 0.0, "r²SCAN": 0.0, "TASK": 0.0, "LAK": 0.0}, {"member": "Sb", "note": "In HSE06, r²SCAN, TASK and LAK its effect on the Fermi level is uncertain.", "HSE06": 1.0, "r²SCAN": 1.0, "TASK": 1.0, "LAK": 1.0}, {"member": "Ce", "note": "Another site or form lies close, and the other methods might prefer it. In r²SCAN, TASK and LAK other states lie between the host's edges, so the cell's own gap is narrower.", "HSE06": 0.0, "r²SCAN": 0.0, "TASK": 0.0, "LAK": 0.0}, {"member": "Hf", "HSE06": 0.0, "r²SCAN": 0.0, "TASK": 0.0, "LAK": 0.0}, {"member": "Ta", "note": "In HSE06, r²SCAN, TASK and LAK it has a moment. In r²SCAN its own states pin the Fermi level, so its carriers are a rough estimate, which is very sensitive to its bonds and the k-mesh. In LAK a band edge isn't well defined. In HSE06 and TASK other states lie between the host's edges, so the cell's own gap is narrower.", "HSE06": 0.0, "r²SCAN": 0.11, "TASK": 0.0, "LAK": 0.0}, {"member": "W", "note": "Another site or form lies close, and the other methods might prefer it. In HSE06, r²SCAN, TASK and LAK it has a moment. In r²SCAN its own states pin the Fermi level, so its carriers are a rough estimate, which is very sensitive to its bonds and the k-mesh. In HSE06, TASK and LAK other states lie between the host's edges, so the cell's own gap is narrower.", "HSE06": 0.0, "r²SCAN": 0.04, "TASK": 0.0, "LAK": 0.0}], "agreement": {"margin": 0.15, "all methods": {"on_each_member's_sign": {"agree": 1, "disagree": 0, "too_close_to_tell": 10}, "on_each_pair's_order": {"agree": 10, "disagree": 0, "too_close_to_tell": 45}}, "r²SCAN against HSE06": {"on_each_member's_sign": {"agree": 1, "disagree": 0, "too_close_to_tell": 10}, "on_each_pair's_order": {"agree": 10, "disagree": 0, "too_close_to_tell": 45}, "mean_difference": 0.0136, "mean_absolute_difference_as_percent_of_the_mean_size": null, "mean_absolute_difference_in_changes_between_members_as_percent_of_their_mean_size": 14.2}, "TASK against HSE06": {"on_each_member's_sign": {"agree": 1, "disagree": 0, "too_close_to_tell": 10}, "on_each_pair's_order": {"agree": 10, "disagree": 0, "too_close_to_tell": 45}, "mean_difference": 0.0, "mean_absolute_difference_as_percent_of_the_mean_size": null, "mean_absolute_difference_in_changes_between_members_as_percent_of_their_mean_size": 0.0}, "LAK against HSE06": {"on_each_member's_sign": {"agree": 1, "disagree": 0, "too_close_to_tell": 10}, "on_each_pair's_order": {"agree": 10, "disagree": 0, "too_close_to_tell": 45}, "mean_difference": 0.0, "mean_absolute_difference_as_percent_of_the_mean_size": null, "mean_absolute_difference_in_changes_between_members_as_percent_of_their_mean_size": 0.0}}}, {"quantity": "the gap between the cell's own filled and empty bands, at the undoped lattice, in eV", "methods_and_checks": ["Plane-wave PAW calculations in VASP 6.6.1 (our patched build) of ordered supercells with the undoped lattice, on r²SCAN's structures (with rVV10 in a layered host), with no spin–orbit coupling. Our own script unfolds their bands onto the host's. It's over the k-points that were run, and counts the dopant's own bands. It's negative where they overlap, and isn't given where the carriers are clearly free or a band is partly filled."], "members": [{"member": "Si", "HSE06": 3.717, "r²SCAN": 2.456, "TASK": 3.389, "LAK": 2.863}, {"member": "Ti", "note": "In TASK and LAK other states lie between the host's edges, so the cell's own gap is narrower.", "HSE06": 3.909, "r²SCAN": 2.639, "TASK": 3.124, "LAK": 2.891}, {"member": "Zr", "HSE06": 3.956, "r²SCAN": 2.692, "TASK": 3.622, "LAK": 3.11}, {"member": "Nb", "note": "In HSE06, r²SCAN, TASK and LAK it has a moment. In HSE06, r²SCAN, TASK and LAK other states lie between the host's edges, so the cell's own gap is narrower.", "HSE06": 1.395, "r²SCAN": 0.259, "TASK": 0.846, "LAK": 0.716}, {"member": "Mo", "note": "In HSE06, r²SCAN, TASK and LAK it has a moment. In HSE06, r²SCAN, TASK and LAK other states lie between the host's edges, so the cell's own gap is narrower.", "HSE06": 1.939, "r²SCAN": 0.619, "TASK": 0.529, "LAK": 0.853}, {"member": "Sn", "HSE06": 3.817, "r²SCAN": 2.552, "TASK": 3.483, "LAK": 2.975}, {"member": "Sb", "note": "In HSE06, r²SCAN, TASK and LAK its effect on the Fermi level is uncertain."}, {"member": "Ce", "note": "Another site or form lies close, and the other methods might prefer it. In r²SCAN, TASK and LAK other states lie between the host's edges, so the cell's own gap is narrower.", "HSE06": 3.981, "r²SCAN": 2.571, "TASK": 2.866, "LAK": 2.678}, {"member": "Hf", "HSE06": 3.939, "r²SCAN": 2.675, "TASK": 3.606, "LAK": 3.092}, {"member": "Ta", "note": "In HSE06, r²SCAN, TASK and LAK it has a moment. In r²SCAN its own states pin the Fermi level, so its carriers are a rough estimate, which is very sensitive to its bonds and the k-mesh. In LAK a band edge isn't well defined. In HSE06 and TASK other states lie between the host's edges, so the cell's own gap is narrower.", "HSE06": 0.435, "TASK": 0.161, "LAK": -0.024}, {"member": "W", "note": "Another site or form lies close, and the other methods might prefer it. In HSE06, r²SCAN, TASK and LAK it has a moment. In r²SCAN its own states pin the Fermi level, so its carriers are a rough estimate, which is very sensitive to its bonds and the k-mesh. In HSE06, TASK and LAK other states lie between the host's edges, so the cell's own gap is narrower.", "HSE06": 0.846, "TASK": 0.458, "LAK": 0.185}], "agreement": {"margin": 0.01, "all methods": {"on_each_member's_sign": {"agree": 9, "disagree": 1}, "on_each_pair's_order": {"agree": 37, "disagree": 8}}, "TASK against HSE06": {"on_each_member's_sign": {"agree": 10, "disagree": 0}, "on_each_pair's_order": {"agree": 37, "disagree": 8}, "mean_difference": -0.585, "mean_absolute_difference_as_percent_of_the_mean_size": 20.9, "mean_absolute_difference_in_changes_between_members_as_percent_of_their_mean_size": 25.8}, "LAK against HSE06": {"on_each_member's_sign": {"agree": 9, "disagree": 1}, "on_each_pair's_order": {"agree": 39, "disagree": 6}, "mean_difference": -0.86, "mean_absolute_difference_as_percent_of_the_mean_size": 30.8, "mean_absolute_difference_in_changes_between_members_as_percent_of_their_mean_size": 17.0}, "r²SCAN against HSE06": {"on_each_member's_sign": {"agree": 8, "disagree": 0}, "on_each_pair's_order": {"agree": 25, "disagree": 3}, "mean_difference": -1.27, "mean_absolute_difference_as_percent_of_the_mean_size": 38.2, "mean_absolute_difference_in_changes_between_members_as_percent_of_their_mean_size": 7.7}}}, {"quantity": "the change in the gap between the host's band edges, at the undoped lattice, in eV", "methods_and_checks": ["Plane-wave PAW calculations in VASP 6.6.1 (our patched build) of ordered supercells with the undoped lattice, on r²SCAN's structures (with rVV10 in a layered host), with no spin–orbit coupling. Our own script unfolds their bands onto the host's. None of these functionals has the carriers' dynamical screening, which narrows a real doped crystal's gap, and only the hybrid has part of their exchange. The gap's narrowing by carriers missed our check: for Si in β-Ga₂O₃ and Zn in GaAs, HSE06 gave only about 12% of that inferred from measurements, and the meta-GGAs about 5%. For 11 isovalent dopants in tetrahedral hosts and In₂O₃, HSE06's change of gap, with the lattice free, always had the measured sign, and a median error of 0.02 eV, or 18% (15 to 34% in the meta-GGAs). It missed our check on the differences between one host's dopants. The array's shape matters. For 147 dopants in two shapes of cell, scaled to one concentration, r²SCAN's change of gap differed by a median of 0.012 eV (28% of it), and for one in ten by over 0.04 eV, or more than its own size. The edges are the host's own, at Γ and at Γ, and each is the mean of any states that the dopant splits, at one k-point of the cell. Its own states, a split-off one or another valley may lie further into the gap."], "members": [{"member": "Si", "HSE06": -0.003, "r²SCAN": 0.002, "TASK": 0.003, "LAK": -0.007}, {"member": "Ti", "note": "In TASK and LAK other states lie between the host's edges, so the cell's own gap is narrower.", "HSE06": 0.188, "r²SCAN": 0.185, "TASK": 0.189, "LAK": 0.2}, {"member": "Zr", "HSE06": 0.235, "r²SCAN": 0.239, "TASK": 0.236, "LAK": 0.24}, {"member": "Nb", "note": "In HSE06, r²SCAN, TASK and LAK it has a moment. In HSE06, r²SCAN, TASK and LAK other states lie between the host's edges, so the cell's own gap is narrower.", "HSE06": 0.224, "r²SCAN": 0.231, "TASK": 0.227, "LAK": 0.232}, {"member": "Mo", "note": "In HSE06, r²SCAN, TASK and LAK it has a moment. In HSE06, r²SCAN, TASK and LAK other states lie between the host's edges, so the cell's own gap is narrower.", "HSE06": 0.209, "r²SCAN": 0.215, "TASK": 0.209, "LAK": 0.216}, {"member": "Sn", "HSE06": 0.097, "r²SCAN": 0.099, "TASK": 0.097, "LAK": 0.105}, {"member": "Sb", "note": "In HSE06, r²SCAN, TASK and LAK its effect on the Fermi level is uncertain.", "HSE06": -0.193, "r²SCAN": -0.046, "TASK": -0.09, "LAK": -0.044}, {"member": "Ce", "note": "Another site or form lies close, and the other methods might prefer it. In r²SCAN, TASK and LAK other states lie between the host's edges, so the cell's own gap is narrower.", "HSE06": 0.26, "r²SCAN": 0.265, "TASK": 0.258, "LAK": 0.268}, {"member": "Hf", "HSE06": 0.219, "r²SCAN": 0.221, "TASK": 0.22, "LAK": 0.222}, {"member": "Ta", "note": "In HSE06, r²SCAN, TASK and LAK it has a moment. In r²SCAN its own states pin the Fermi level, so its carriers are a rough estimate, which is very sensitive to its bonds and the k-mesh. In LAK a band edge isn't well defined. In HSE06 and TASK other states lie between the host's edges, so the cell's own gap is narrower.", "HSE06": 0.212, "r²SCAN": 0.212, "TASK": 0.216}, {"member": "W", "note": "Another site or form lies close, and the other methods might prefer it. In HSE06, r²SCAN, TASK and LAK it has a moment. In r²SCAN its own states pin the Fermi level, so its carriers are a rough estimate, which is very sensitive to its bonds and the k-mesh. In HSE06, TASK and LAK other states lie between the host's edges, so the cell's own gap is narrower.", "HSE06": 0.197, "r²SCAN": 0.203, "TASK": 0.196, "LAK": 0.202}], "agreement": {"margin": 0.01, "all methods": {"on_each_member's_sign": {"agree": 10, "disagree": 0, "too_close_to_tell": 1}, "on_each_pair's_order": {"agree": 48, "disagree": 0, "too_close_to_tell": 7}}, "r²SCAN against HSE06": {"on_each_member's_sign": {"agree": 10, "disagree": 0, "too_close_to_tell": 1}, "on_each_pair's_order": {"agree": 48, "disagree": 0, "too_close_to_tell": 7}, "mean_difference": 0.0165, "mean_absolute_difference_as_percent_of_the_mean_size": 9.2, "mean_absolute_difference_in_changes_between_members_as_percent_of_their_mean_size": 21.7}, "TASK against HSE06": {"on_each_member's_sign": {"agree": 10, "disagree": 0, "too_close_to_tell": 1}, "on_each_pair's_order": {"agree": 49, "disagree": 0, "too_close_to_tell": 6}, "mean_difference": 0.0105, "mean_absolute_difference_as_percent_of_the_mean_size": 6.0, "mean_absolute_difference_in_changes_between_members_as_percent_of_their_mean_size": 15.5}, "LAK against HSE06": {"on_each_member's_sign": {"agree": 9, "disagree": 0, "too_close_to_tell": 1}, "on_each_pair's_order": {"agree": 41, "disagree": 0, "too_close_to_tell": 4}, "mean_difference": 0.0201, "mean_absolute_difference_as_percent_of_the_mean_size": 11.5, "mean_absolute_difference_in_changes_between_members_as_percent_of_their_mean_size": 22.6}}}, {"quantity": "the change in the gap once the lattice is free, in eV", "methods_and_checks": ["Plane-wave PAW calculations in VASP 6.6.1 (our patched build) of ordered supercells with the undoped lattice, on r²SCAN's structures (with rVV10 in a layered host), with no spin–orbit coupling. Our own script unfolds their bands onto the host's. None of these functionals has the carriers' dynamical screening, which narrows a real doped crystal's gap, and only the hybrid has part of their exchange. The gap's narrowing by carriers missed our check: for Si in β-Ga₂O₃ and Zn in GaAs, HSE06 gave only about 12% of that inferred from measurements, and the meta-GGAs about 5%. For 11 isovalent dopants in tetrahedral hosts and In₂O₃, HSE06's change of gap, with the lattice free, always had the measured sign, and a median error of 0.02 eV, or 18% (15 to 34% in the meta-GGAs). It missed our check on the differences between one host's dopants. The array's shape matters. For 147 dopants in two shapes of cell, scaled to one concentration, r²SCAN's change of gap differed by a median of 0.012 eV (28% of it), and for one in ten by over 0.04 eV, or more than its own size. The edges are the host's own, at Γ and at Γ, and each is the mean of any states that the dopant splits, at one k-point of the cell. Its own states, a split-off one or another valley may lie further into the gap. To that is added the undoped host's change of gap, in r²SCAN, under the strain that would free the doped cell."], "members": [{"member": "Si", "HSE06": 0.097, "r²SCAN": 0.103, "TASK": 0.104, "LAK": 0.093}, {"member": "Ti", "note": "In TASK and LAK other states lie between the host's edges, so the cell's own gap is narrower.", "HSE06": 0.115, "r²SCAN": 0.112, "TASK": 0.116, "LAK": 0.126}, {"member": "Zr", "HSE06": 0.004, "r²SCAN": 0.007, "TASK": 0.005, "LAK": 0.009}, {"member": "Nb", "note": "In HSE06, r²SCAN, TASK and LAK it has a moment. In HSE06, r²SCAN, TASK and LAK other states lie between the host's edges, so the cell's own gap is narrower.", "HSE06": 0.035, "r²SCAN": 0.042, "TASK": 0.037, "LAK": 0.043}, {"member": "Mo", "note": "In HSE06, r²SCAN, TASK and LAK it has a moment. In HSE06, r²SCAN, TASK and LAK other states lie between the host's edges, so the cell's own gap is narrower.", "HSE06": 0.055, "r²SCAN": 0.06, "TASK": 0.054, "LAK": 0.062}, {"member": "Sn", "HSE06": -0.08, "r²SCAN": -0.079, "TASK": -0.081, "LAK": -0.072}, {"member": "Sb", "note": "In HSE06, r²SCAN, TASK and LAK its effect on the Fermi level is uncertain.", "HSE06": -0.486, "r²SCAN": -0.339, "TASK": -0.383, "LAK": -0.337}, {"member": "Ce", "note": "Another site or form lies close, and the other methods might prefer it. In r²SCAN, TASK and LAK other states lie between the host's edges, so the cell's own gap is narrower.", "HSE06": -0.133, "r²SCAN": -0.128, "TASK": -0.135, "LAK": -0.126}, {"member": "Hf", "HSE06": 0.016, "r²SCAN": 0.018, "TASK": 0.017, "LAK": 0.019}, {"member": "Ta", "note": "In HSE06, r²SCAN, TASK and LAK it has a moment. In r²SCAN its own states pin the Fermi level, so its carriers are a rough estimate, which is very sensitive to its bonds and the k-mesh. In LAK a band edge isn't well defined. In HSE06 and TASK other states lie between the host's edges, so the cell's own gap is narrower.", "HSE06": -0.003, "r²SCAN": -0.003, "TASK": 0.001}, {"member": "W", "note": "Another site or form lies close, and the other methods might prefer it. In HSE06, r²SCAN, TASK and LAK it has a moment. In r²SCAN its own states pin the Fermi level, so its carriers are a rough estimate, which is very sensitive to its bonds and the k-mesh. In HSE06, TASK and LAK other states lie between the host's edges, so the cell's own gap is narrower.", "HSE06": 0.017, "r²SCAN": 0.022, "TASK": 0.016, "LAK": 0.021}], "agreement": {"margin": 0.01, "all methods": {"on_each_member's_sign": {"agree": 9, "disagree": 0, "too_close_to_tell": 2}, "on_each_pair's_order": {"agree": 51, "disagree": 0, "too_close_to_tell": 4}}, "r²SCAN against HSE06": {"on_each_member's_sign": {"agree": 9, "disagree": 0, "too_close_to_tell": 2}, "on_each_pair's_order": {"agree": 52, "disagree": 0, "too_close_to_tell": 3}, "mean_difference": 0.0162, "mean_absolute_difference_as_percent_of_the_mean_size": 17.7, "mean_absolute_difference_in_changes_between_members_as_percent_of_their_mean_size": 18.1}, "TASK against HSE06": {"on_each_member's_sign": {"agree": 9, "disagree": 0, "too_close_to_tell": 2}, "on_each_pair's_order": {"agree": 53, "disagree": 0, "too_close_to_tell": 2}, "mean_difference": 0.0104, "mean_absolute_difference_as_percent_of_the_mean_size": 11.9, "mean_absolute_difference_in_changes_between_members_as_percent_of_their_mean_size": 13.1}, "LAK against HSE06": {"on_each_member's_sign": {"agree": 9, "disagree": 0, "too_close_to_tell": 1}, "on_each_pair's_order": {"agree": 43, "disagree": 0, "too_close_to_tell": 2}, "mean_difference": 0.0198, "mean_absolute_difference_as_percent_of_the_mean_size": 19.8, "mean_absolute_difference_in_changes_between_members_as_percent_of_their_mean_size": 18.8}}}, {"quantity": "the lattice's mean linear strain over the dopants' density, in Å³", "methods_and_checks": [{"for": ["Si", "Ti", "Zr", "Nb", "Mo", "Sn", "Sb", "Ce", "Hf"], "about": "r²SCAN in VASP 6.6.1 (our patched build): the stress of an ordered supercell, relaxed at the undoped lattice, over the host's stiffness. Against measured lattices, for 17 dopants in Si, Ge, diamond, GaAs, GaSb and two oxides, the median error in the strain over the dopants' density was 0.25 Å³, or 9%, with every sign right, which passed our check. In those oxides, Nb's in SrTiO₃ was 1% too large, and Sn's in In₂O₃ 37% too small. It has no layered host."}, {"for": ["Ta", "W"], "about": "r²SCAN in VASP 6.6.1 (our patched build): the stress of an ordered supercell, relaxed at the undoped lattice, over the host's stiffness. Against measured lattices, for 17 dopants in Si, Ge, diamond, GaAs, GaSb and two oxides, the median error in the strain over the dopants' density was 0.25 Å³, or 9%, with every sign right, which passed our check. In those oxides, Nb's in SrTiO₃ was 1% too large, and Sn's in In₂O₃ 37% too small. It has no layered host. "}], "members": [{"member": "Si", "r²SCAN": -1.56}, {"member": "Ti", "note": "In TASK and LAK other states lie between the host's edges, so the cell's own gap is narrower.", "r²SCAN": 1.21}, {"member": "Zr", "r²SCAN": 3.66}, {"member": "Nb", "note": "In HSE06, r²SCAN, TASK and LAK it has a moment. In HSE06, r²SCAN, TASK and LAK other states lie between the host's edges, so the cell's own gap is narrower.", "r²SCAN": 2.76}, {"member": "Mo", "note": "In HSE06, r²SCAN, TASK and LAK it has a moment. In HSE06, r²SCAN, TASK and LAK other states lie between the host's edges, so the cell's own gap is narrower.", "r²SCAN": 2.3}, {"member": "Sn", "r²SCAN": 2.78}, {"member": "Sb", "note": "In HSE06, r²SCAN, TASK and LAK its effect on the Fermi level is uncertain.", "r²SCAN": 4.6}, {"member": "Ce", "note": "Another site or form lies close, and the other methods might prefer it. In r²SCAN, TASK and LAK other states lie between the host's edges, so the cell's own gap is narrower.", "r²SCAN": 6.22}, {"member": "Hf", "r²SCAN": 3.21}, {"member": "Ta", "note": "In HSE06, r²SCAN, TASK and LAK it has a moment. In r²SCAN its own states pin the Fermi level, so its carriers are a rough estimate, which is very sensitive to its bonds and the k-mesh. In LAK a band edge isn't well defined. In HSE06 and TASK other states lie between the host's edges, so the cell's own gap is narrower.", "r²SCAN": 3.14}, {"member": "W", "note": "Another site or form lies close, and the other methods might prefer it. In HSE06, r²SCAN, TASK and LAK it has a moment. In r²SCAN its own states pin the Fermi level, so its carriers are a rough estimate, which is very sensitive to its bonds and the k-mesh. In HSE06, TASK and LAK other states lie between the host's edges, so the cell's own gap is narrower.", "r²SCAN": 2.67}]}, {"quantity": "the scattering potential for electrons, in eV Å³", "methods_and_checks": ["Plane-wave PAW calculations in VASP 6.6.1 (our patched build) of ordered supercells with the undoped lattice, on r²SCAN's structures (with rVV10 in a layered host), with no spin–orbit coupling. Our own script unfolds their bands onto the host's. The array folds host states near the conduction edge onto each other, and the dopant's self-consistent potential mixes them. The scattering potential is the root-mean-square matrix element between those that first become nearly level, about 1.54 eV from the edge and 0.73 Å⁻¹ apart, times the cell's volume. Where a second band is nearly level at the same wavevector, the mean includes the element with it too, which may be zero by symmetry. In the Born approximation the rate of scattering between them goes as its square. It isn't a mobility, and says nothing of scattering between other states. It's left out where the dopant mixes them strongly with further levels. It hasn't been checked against measurements."], "members": [{"member": "Si", "HSE06": 41.0, "r²SCAN": 39.0, "TASK": 43.0, "LAK": 40.0}, {"member": "Ti", "note": "In TASK and LAK other states lie between the host's edges, so the cell's own gap is narrower.", "HSE06": 50.0, "r²SCAN": 48.0, "TASK": 46.0, "LAK": 47.0}, {"member": "Zr", "HSE06": 20.0, "r²SCAN": 18.0}, {"member": "Nb", "note": "In HSE06, r²SCAN, TASK and LAK it has a moment. In HSE06, r²SCAN, TASK and LAK other states lie between the host's edges, so the cell's own gap is narrower.", "HSE06": 26.0, "r²SCAN": 26.0}, {"member": "Mo", "note": "In HSE06, r²SCAN, TASK and LAK it has a moment. In HSE06, r²SCAN, TASK and LAK other states lie between the host's edges, so the cell's own gap is narrower.", "HSE06": 40.0, "r²SCAN": 39.0, "TASK": 41.0, "LAK": 38.0}, {"member": "Sn", "r²SCAN": 3.0, "LAK": 3.0}, {"member": "Sb", "note": "In HSE06, r²SCAN, TASK and LAK its effect on the Fermi level is uncertain.", "HSE06": 110.0, "r²SCAN": 87.0, "TASK": 120.0, "LAK": 90.0}, {"member": "Ce", "note": "Another site or form lies close, and the other methods might prefer it. In r²SCAN, TASK and LAK other states lie between the host's edges, so the cell's own gap is narrower.", "HSE06": 2.0, "r²SCAN": 6.0, "TASK": 10.0, "LAK": 6.0}, {"member": "Hf", "HSE06": 31.0, "r²SCAN": 30.0, "TASK": 31.0, "LAK": 30.0}, {"member": "Ta", "note": "In HSE06, r²SCAN, TASK and LAK it has a moment. In r²SCAN its own states pin the Fermi level, so its carriers are a rough estimate, which is very sensitive to its bonds and the k-mesh. In LAK a band edge isn't well defined. In HSE06 and TASK other states lie between the host's edges, so the cell's own gap is narrower.", "HSE06": 30.0, "r²SCAN": 26.0, "TASK": 30.0}, {"member": "W", "note": "Another site or form lies close, and the other methods might prefer it. In HSE06, r²SCAN, TASK and LAK it has a moment. In r²SCAN its own states pin the Fermi level, so its carriers are a rough estimate, which is very sensitive to its bonds and the k-mesh. In HSE06, TASK and LAK other states lie between the host's edges, so the cell's own gap is narrower.", "r²SCAN": 40.0}], "agreement": {"margin": 10.0, "all methods": {"on_each_member's_sign": {"agree": 8, "disagree": 0, "too_close_to_tell": 2}, "on_each_pair's_order": {"agree": 30, "disagree": 0, "too_close_to_tell": 12}}, "HSE06 against r²SCAN": {"on_each_member's_sign": {"agree": 8, "disagree": 0, "too_close_to_tell": 1}, "on_each_pair's_order": {"agree": 25, "disagree": 0, "too_close_to_tell": 11}, "mean_difference": 3.44, "mean_absolute_difference_as_percent_of_the_mean_size": 12.2, "mean_absolute_difference_in_changes_between_members_as_percent_of_their_mean_size": 27.2}, "TASK against r²SCAN": {"on_each_member's_sign": {"agree": 6, "disagree": 0, "too_close_to_tell": 1}, "on_each_pair's_order": {"agree": 15, "disagree": 0, "too_close_to_tell": 6}, "mean_difference": 6.57, "mean_absolute_difference_as_percent_of_the_mean_size": 18.2, "mean_absolute_difference_in_changes_between_members_as_percent_of_their_mean_size": 38.2}, "LAK against r²SCAN": {"on_each_member's_sign": {"agree": 5, "disagree": 0, "too_close_to_tell": 2}, "on_each_pair's_order": {"agree": 15, "disagree": 0, "too_close_to_tell": 6}, "mean_difference": 0.286, "mean_absolute_difference_as_percent_of_the_mean_size": 2.4, "mean_absolute_difference_in_changes_between_members_as_percent_of_their_mean_size": 4.6}}}, {"quantity": "the Fermi level's depth into the conduction band, in eV", "methods_and_checks": ["Plane-wave PAW calculations in VASP 6.6.1 (our patched build) of ordered supercells with the undoped lattice, on r²SCAN's structures (with rVV10 in a layered host), with no spin–orbit coupling. Our own script unfolds their bands onto the host's. The rise of the absorption edge, or of the Fermi level over the valence edge, missed our check: for 10 donors in oxides and GaN, HSE06's was always above the measured one, by a median of 0.24 eV, or 82%, and the meta-GGAs' by 0.23 to 0.29 eV. It had the right order in 39 of the 41 pairs of one lab's samples that differ by over 0.05 eV. Between two shapes of cell, for 120 donors and acceptors in r²SCAN, the dopant's effect on the Fermi level differed by a median of 0.006 eV (2% of its depth), and for one in ten by over 0.04 eV (9%). Its effect on the mass differed by under 4% of the mass for nine in ten."], "members": [{"member": "Sb", "note": "In HSE06, r²SCAN, TASK and LAK its effect on the Fermi level is uncertain.", "HSE06": 1.323, "r²SCAN": 1.269, "TASK": 1.174, "LAK": 1.243}, {"member": "Ta", "note": "In HSE06, r²SCAN, TASK and LAK it has a moment. In r²SCAN its own states pin the Fermi level, so its carriers are a rough estimate, which is very sensitive to its bonds and the k-mesh. In LAK a band edge isn't well defined. In HSE06 and TASK other states lie between the host's edges, so the cell's own gap is narrower.", "r²SCAN": 0.355}, {"member": "W", "note": "Another site or form lies close, and the other methods might prefer it. In HSE06, r²SCAN, TASK and LAK it has a moment. In r²SCAN its own states pin the Fermi level, so its carriers are a rough estimate, which is very sensitive to its bonds and the k-mesh. In HSE06, TASK and LAK other states lie between the host's edges, so the cell's own gap is narrower.", "r²SCAN": 0.201}]}, {"quantity": "the rise of the vertical absorption edge with electrons, at the undoped lattice, in eV", "methods_and_checks": ["Plane-wave PAW calculations in VASP 6.6.1 (our patched build) of ordered supercells with the undoped lattice, on r²SCAN's structures (with rVV10 in a layered host), with no spin–orbit coupling. Our own script unfolds their bands onto the host's. None of these functionals has the carriers' dynamical screening, which narrows a real doped crystal's gap, and only the hybrid has part of their exchange. The rise of the absorption edge, or of the Fermi level over the valence edge, missed our check: for 10 donors in oxides and GaN, HSE06's was always above the measured one, by a median of 0.24 eV, or 82%, and the meta-GGAs' by 0.23 to 0.29 eV. It had the right order in 39 of the 41 pairs of one lab's samples that differ by over 0.05 eV."], "members": [{"member": "Sb", "note": "In HSE06, r²SCAN, TASK and LAK its effect on the Fermi level is uncertain.", "HSE06": 1.368, "r²SCAN": 1.457, "TASK": 1.326, "LAK": 1.436}, {"member": "Ta", "note": "In HSE06, r²SCAN, TASK and LAK it has a moment. In r²SCAN its own states pin the Fermi level, so its carriers are a rough estimate, which is very sensitive to its bonds and the k-mesh. In LAK a band edge isn't well defined. In HSE06 and TASK other states lie between the host's edges, so the cell's own gap is narrower.", "r²SCAN": 0.619}, {"member": "W", "note": "Another site or form lies close, and the other methods might prefer it. In HSE06, r²SCAN, TASK and LAK it has a moment. In r²SCAN its own states pin the Fermi level, so its carriers are a rough estimate, which is very sensitive to its bonds and the k-mesh. In HSE06, TASK and LAK other states lie between the host's edges, so the cell's own gap is narrower.", "r²SCAN": 0.425}]}]}